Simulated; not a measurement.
{"formula": "ZrW2O8", "space_group": "P2_13", "property": "point defect", "of": {"defect": "interstitial W"}, "method": {"name": "r²SCAN supercell at one k-point, searched from several starting structures in PBEsol, corrected for its size, and set against HSE06's band edges", "program": "VASP 6.6.1, with our DFT code for the band edges and the permittivity, and pydefect 0.10.1 for the correction"}, "notes": ["The band edges are HSE06's, by our DFT code, 5.2 eV apart. Aligned by the mean electrostatic potential, HSE06's valence-band top lies 0.70 eV below r²SCAN's, and its conduction-band bottom 0.38 eV above r²SCAN's, whose gap is 4.11 eV with the supercell's settings. These values leave out spin–orbit coupling, which narrows the ground state's gap by 0.04 eV. Unless it is said below, a deep level stays put while those edges move, so its depth changes by that edge's shift.", "Each charge's spin was chosen at a k-point that splits degenerate levels, and in PBEsol unless another came close there, so a higher one may be the true one. Only its likeliest places were calculated, so a lower one may have been missed. Only the nearest neighbours are listed, so longer bonds may be left out.", "The remaining notes are on the crystal's structure and ground state.", "In a wide-gap oxide of Ti, V, Nb, Ta, Mo or W, the gap in r²SCAN is typically 0 to 15% below the measured edge of absorption, by our tests."], "caution": "Some of these results are doubtful; see the notes after them.", "structure": {"cell": {"a": 9.21}, "sites": [["Zr", "4a", 0.2516, 0.2516, 0.2516], ["W", "4a", 0.5914, 0.5914, 0.5914], ["W", "4a", 0.8497, 0.8497, 0.8497], ["O", "4a", 0.484, 0.484, 0.484], ["O", "4a", 0.7409, 0.7409, 0.7409], ["O", "12b", 0.036, 0.8064, 0.8166], ["O", "12b", 0.0442, 0.3036, 0.188]], "relaxed_in": "r²SCAN", "starting_structure": "a measured one from the Crystallography Open Database"}, "values": {"stable_charges": null, "transition_levels": null, "formation_energy_with_fermi_level_at_valence_band_top_eV": null, "formation_energy_with_fermi_level_in_mid_gap_eV": null}, "ground_state": {"method": "r²SCAN", "program": "our DFT code", "energy_above_hull_meV_per_atom": 47, "magnetic_order": "none"}, "notes_on_the_results": {"notes": ["Charges from +6 to −2 were calculated, in a supercell of 88 atoms whose images lie 13.0 Å apart. There, at one mean-value k-point, away from Γ, VASP relaxed 28 defect structures with PBEsol, and then, with r²SCAN, the best at each charge that the defect held. A relaxation stops, often at its first step in the second functional, once it is predicted to gain under 4 meV more in the first or 8 meV in the second, and that gain is counted. One that runs out of steps may have up to 50 meV left. The size correction (after Kumagai and Oba) uses a static permittivity of 11.5.", "The defect's levels aren't settled, since at a charge of +5 a run didn't finish or didn't settle, and at a charge of +6 the whole cell rearranged. Started from the same rearrangement, the perfect supercell gains nothing that matters in PBEsol, so the rearrangement is the defect's own, and reaches too far for this cell.", "The study goes on without counting those runs of the defect, so none of the numbers below is settled. That leaves no calculated state at a charge of +6, though one there may be stable. It may lie far lower, so any formation energy below may be far too high, and any charge beyond those that were calculated is a guess. As the Fermi level rises through the gap, the defect's charge goes from +5 to +4, then +3, then +1, then 0, then −1. (+5/+4) lies 2.55 eV above the valence-band top and 2.63 eV below the conduction-band bottom. (+4/+3) lies 3.04 eV above the valence-band top and 2.15 eV below the conduction-band bottom: its electron traps itself on and around one W (one with 4 O neighbours). That comes from the closed shell's own orbital, counted from the band edge, which avoids the self-interaction that spreads such a carrier. This level moves with that edge, so HSE06's shift is no part of its depth. In our tests an electron that spreads this far over its neighbours came out up to 1 eV deeper than in HSE06, where that charge often wasn't stable. (+3/+1) lies 3.15 eV above the valence-band top and 2.03 eV below the conduction-band bottom. It takes more than one electron at once (negative U), and there the charge +2 lies 0.86 eV higher. (+1/0) lies 4.22 eV above the valence-band top and 0.96 eV below the conduction-band bottom. (0/−1) lies 4.38 eV above the valence-band top and 0.80 eV below the conduction-band bottom.", "At a charge of +4, it has 6 O at 1.82 to 2.20 Å, and one W atom has moved 1.2 Å away from it. At a charge of +5, with one unpaired electron and 83% of the atoms' spin on two W, it has 6 O at 1.79 to 2.16 Å, and one W atom has moved 1.2 Å away from it. At a charge of +1, with one unpaired electron and 68% of the atoms' spin on one W, it has 5 O at 1.85 to 2.12 Å, and 2 O atoms have moved 2.0 to 2.4 Å off their sites. At a charge of 0, with four unpaired electrons and 77% of the atoms' spin on four W, it has 5 O at 1.82 to 2.10 Å, and 2 O atoms have moved 2.0 to 2.4 Å off their sites. At a charge of −1, with one unpaired electron and 70% of the atoms' spin on three W, it has 5 O at 1.85 to 2.12 Å, and 2 O atoms have moved 2.0 to 2.3 Å off their sites. At a charge of +3 the defect has the trapped electron. 32% of its orbital is on one W, with 45% in all on two more W, up to 4.8 Å away. The first W's 4 bonds to O, of 1.76 to 1.88 Å, lengthen by between 0.00 and 0.05 Å.", "Formation energy, not settled: 2.93 eV with the Fermi level in mid-gap (−9.98 eV at the valence-band top and 5.33 eV at the conduction-band bottom), under the conditions of growth that favour the defect most, with a chemical potential, counted from the element at 0 K, of −2.39 eV for W, in equilibrium with solid WO₃ from the Materials Project and solid W₉O₂₆ (structure by analogy). Under the conditions that favour it least, it costs 3.56 eV more. Where the energy is below zero, the defect would form until it had moved the Fermi level. These energies put the crystal 47 meV per atom above its competing phases of other formulas, so it is taken as level with them, which narrows the chemical potentials' range or fixes them.", "At a charge of +5 the defect can capture an electron from the conduction-band bottom, which frees 2.63 eV. Its luminescence isn't settled, since its levels aren't, so these numbers are only for information. The atoms then move, by 2.8 amu^½ Å in mass-weighted distance, and give 0.64 eV to phonons, so the emission peaks at 1.99 eV. Of that relaxation, 0.25 eV is the correction for the cell's size, mostly for the ions' polarisation beyond it. The motion and its forces are only those within the cell. By the forces that set off that motion, the phonons' mean energy is 66 meV, and so the Huang–Rhys factor is 9.7. That makes the band 0.48 eV wide at half its height in the cold, and 0.52 eV at 300 K. The two states' parabolas cross 1.5 eV up, which is the classical barrier to capture without light. Any error in HSE06's gap passes into these energies.", "At a charge of +6, +5, 0 and −2 at least one starting structure didn't settle, or rearranged the whole cell, and is left out. Where W has a partly filled d or f shell, its levels are less sure, since r²SCAN misplaces such a shell. The spin isn't settled, since with three unpaired electrons the charge of +1 lies only about 0.04 eV higher than with one. At a charge of +5 the correction for the cell's size is 3.2 eV. It takes the charge as a point, and hasn't been tested here at so high a charge, so what rests on that state is less sure than usual. Not every starting structure settled in the search for a distortion that traps an electron at a charge of +4, so a lower state at a charge of +3 may have been missed.", "These further numbers aren't settled. A state at a charge of +6 isn't counted, since the whole cell rearranged. If it is counted, then by r²SCAN's own states, at +6, +5, +4, +3, +2, +1, 0, −1 and −2, without the trapped one, (+6/+4) lies 2.12 eV below the conduction-band bottom. The formation energy in mid-gap is then 1.99 eV, under the conditions of growth that favour the defect most.", "The remaining notes are on the crystal's structure and ground state.", "Another structure of this formula, one built by analogy with a form of ZrMo₂O₈, in space group C2/m, lies 5 meV per atom below the crystal."], "on_the_method": {"known_error": "This sort of defect wasn't checked systematically, but donors' levels deeper than 0.1 eV were 0.4 eV from measured ones on average, and anion vacancies' 0.6 eV; formation energies were 0.5 eV off for Schottky and Frenkel pairs, nearly all in halides, and a like calculation of neutral oxygen vacancies was 0.8 eV off."}}, "run_times": {"this_property": ["Our DFT code, HSE06 single point with band energies (44 atoms, 2×2×2 k-mesh, bands at 1 k-point): 3.4 min on 16 vCPUs (AMD EPYC).", "Our DFT code, r²SCAN single point with band energies (44 atoms, 32 k-points, bands at 4 k-points): 14 s on 16 vCPUs (AMD EPYC).", "Our DFT code, r²SCAN DFPT Γ-point phonons, permittivity and Born charges with their ground state (44 atoms, 3×3×3 k-mesh, further k-points of its own for the field's response): 4.0 min on 16 vCPUs (AMD EPYC).", "pydefect, finite-size charge corrections, 47 runs: 2 to 5 s each on 4 vCPUs, summing to 1.9 min.", "Its runs, timed or not, include those on the perfect crystal, and any on an element, but not those behind its hull of competing phases."]}}